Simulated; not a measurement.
{"formula": "MnSiO3", "space_group": "P2_1/c", "property": "dielectric response", "method": {"name": "r²SCAN+U (U = 1.7 eV on Mn) finite displacements for the vibrations and the Born charges, by forces and Berry phases, and HSE06 perturbation theory for the electronic permittivity, at 0 K, in its magnetic order", "program": "dft", "known_error": "In our tests of this method on magnetic insulators in which HSE06 gave a value, most of them with a U, the electronic permittivity was typically 5% from the measured one (12 crystals, whose mean errors reached 10%), and the static one typically 7% (15, many measured at room temperature, whose mean errors reached 21%)."}, "notes": ["Perturbation theory here doesn't take r²SCAN with spin, so the electronic permittivity is HSE06's, on the same structure.", "The indices and the reflectance, at normal incidence, hold well below the gap and above the vibrations, and the polarisability is by Clausius and Mossotti's relation. A single permittivity is a mean over directions, and the single index and the reflectance follow from the mean electronic permittivity. The principal indices are listed lowest first, and the birefringence is their spread.", "Tensors have x along a and y in the plane of a and b, and a Born tensor is that of the atom at its site's listed position, with a row for each direction of the field. An element's sites are numbered in the structure's order.", "The listed frequencies are harmonic, at Γ and transverse, with each degenerate set given once. Stability away from Γ wasn't calculated.", "The remaining notes are on the crystal's structure and ground state.", "The measured crystal that matches it was made under high pressure, and may be only metastable at normal pressure.", "In our tests on oxides of divalent Mn or Ni, the gap in r²SCAN with a U was mostly too narrow, by up to 1.8 eV.", "r²SCAN+U can choose the wrong magnetic order, or give one to a crystal that really has none."], "values": {"static_permittivity": 8.51, "electronic_permittivity": 3.02, "ionic_permittivity": 5.49, "refractive_index": 1.74, "principal_refractive_indices": [1.723, 1.735, 1.755], "birefringence": 0.032, "reflectance_below_the_gap": 0.073, "electronic_polarisability_Å3_per_formula_unit": 5.53, "static_permittivity_tensor": [[7.7, 0, 0.8], [0, 9.98, 0], [0.8, 0, 7.86]], "electronic_permittivity_tensor": [[3.03, 0, -0.05], [0, 3.01, 0], [-0.05, 0, 3.02]], "born_charges_e": [{"site": "Mn1", "mean": 2.33, "tensor": [[2.4, 0.05, -0.26], [0.05, 2.35, -0.06], [-0.24, -0.04, 2.25]]}, {"site": "Mn2", "mean": 2.38, "tensor": [[2.25, 0.01, -0.08], [-0.01, 2.5, -0.01], [-0.04, -0.01, 2.39]]}, {"site": "Si1", "mean": 3.32, "tensor": [[3.5, -0.32, -0.09], [-0.07, 3.07, 0.17], [-0.11, -0.01, 3.38]]}, {"site": "Si2", "mean": 3.32, "tensor": [[3.48, 0.4, 0], [0.08, 3.15, -0.27], [-0.06, -0.18, 3.34]]}, {"site": "O1", "mean": -1.92, "tensor": [[-1.49, 0.25, 0.14], [0.23, -1.78, -0.59], [0.16, -0.62, -2.47]]}, {"site": "O2", "mean": -1.92, "tensor": [[-2.45, 0.05, -0.13], [0.12, -1.66, 0.05], [-0.12, 0.04, -1.66]]}, {"site": "O3", "mean": -1.84, "tensor": [[-1.85, 0.61, 0.25], [0.58, -2.03, 0.05], [0.23, 0.11, -1.64]]}, {"site": "O4", "mean": -1.92, "tensor": [[-2.42, 0.01, -0.12], [-0.09, -1.66, -0.07], [-0.11, -0.07, -1.67]]}, {"site": "O5", "mean": -1.85, "tensor": [[-1.83, -0.57, 0.07], [-0.54, -2.09, -0.2], [0.08, -0.23, -1.62]]}, {"site": "O6", "mean": -1.91, "tensor": [[-1.57, -0.01, 0.22], [-0.02, -1.85, -0.77], [0.2, -0.85, -2.31]]}], "infrared_active_frequencies_cm-1": [74, 100, 110, 128, 132, 139, 140, 143, 161, 177, 191, 205, 209, 215, 233, 247, 252, 263, 272, 272, 291, 292, 294, 334, 335, 357, 364, 390, 401, 411, 415, 445, 449, 462, 464, 476, 476, 499, 503, 514, 525, 610, 645, 725, 727, 866, 881, 914, 916, 953, 967, 969, 980, 1000, 1020, 1030, 1102], "permittivity_that_each_adds": [0.02, 0.05, 0.07, 0.16, 0.01, 0.13, 0.04, 1.12, 0.01, 0.0, 0.01, 0.34, 0.03, 0.29, 0.37, 0.08, 0.42, 0.05, 0.03, 0.02, 0.01, 0.0, 0.21, 0.09, 0.0, 0.01, 0.01, 0.16, 0.0, 0.03, 0.01, 0.0, 0.08, 0.1, 0.27, 0.09, 0.29, 0.0, 0.01, 0.02, 0.03, 0.08, 0.0, 0.0, 0.01, 0.08, 0.01, 0.11, 0.21, 0.08, 0.01, 0.01, 0.01, 0.08, 0.07, 0.04, 0.0], "other_optical_frequencies_cm-1": [64, 95, 101, 108, 115, 117, 122, 124, 126, 138, 147, 158, 164, 175, 202, 204, 211, 237, 243, 260, 267, 269, 287, 290, 296, 322, 324, 342, 343, 348, 373, 388, 394, 418, 437, 441, 484, 487, 497, 498, 516, 524, 533, 549, 623, 646, 733, 740, 867, 894, 914, 917, 949, 971, 972, 987, 987, 993, 996, 1053], "highest_polar_longitudinal_frequency_cm-1": 1105}, "measured": ["Measured on MnSiO3 (rhodonite, P-1): refractive index 1.72 (single crystal, at 589 nm, mean of the principal indices).", "Measured on MnSiO3 (rhodonite, P-1): refractive index 1.733 (at 589 nm).", "Measured on MnSiO3 (rhodonite, P-1): size of the birefringence 0.014 (at 589 nm).", "Measured on MnSiO3 (rhodonite, P-1): size of the birefringence 0.014 (natural gem mineral).", "Measured on MnSiO3 (rhodonite, P-1): size of the birefringence 0.01.", "Measured on MnSiO3 (rhodonite, P-1): static permittivity 7.1 (natural mineral).", "Measured on MnSiO3 (rhodonite, P-1): static permittivity 7.1."], "structure": {"cell": {"a": 9.616, "b": 9.234, "c": 5.318, "beta": 102.89}, "sites": [["Mn", "4e", 0.2481, 0.0122, 0.4797], ["Mn", "4e", 0.249, 0.649, 0.4836], ["Si", "4e", 0.0505, 0.1653, 0.8004], ["Si", "4e", 0.4552, 0.1628, 0.2414], ["O", "4e", 0.1013, 0.213, 0.1081], ["O", "4e", 0.1225, 0.6593, 0.77], ["O", "4e", 0.1297, 0.0182, 0.7548], ["O", "4e", 0.3722, 0.6615, 0.1945], ["O", "4e", 0.3801, 0.0071, 0.2187], ["O", "4e", 0.3968, 0.2404, 0.4792]], "relaxed_in": "r²SCAN+U (U = 1.7 eV on Mn)", "starting_structure": "a measured one from the Crystallography Open Database"}, "ground_state": {"method": "r²SCAN+U", "program": "dft", "energy_above_hull_meV_per_atom": 0, "magnetic_order": "antiferromagnetic"}, "notes_on_the_results": {"notes": ["Of the 5.49 that the ions add to the mean permittivity, 1.12 comes from the vibration at 143 cm⁻¹ (kinetic energy 45% Mn, 43% O and 11% Si). The lowest vibration that adds 0.1 or more is at 128 cm⁻¹ (81% Mn and 14% O), and adds 0.16. The polar vibrations' mean frequency, weighted by what each adds and taken over inverse squares, is 211 cm⁻¹. That leaves out those under 110 cm⁻¹, which together add only 0.07.", "The lowest optical vibration's kinetic energy is 52% O, 32% Mn and 16% Si, and the highest one's 56% O and 43% Si.", "The structure's symmetry forbids piezoelectricity.", "For comparison, the crystal was relaxed again and calculated wholly in PBEsol, with a U of 3.9 eV on Mn. Its volume there is 0.2% larger. That gives a mean electronic permittivity of 3.33 and a static one of 9.24, with the lowest vibration at 66 cm⁻¹. That relaxation, and any run in PBEsol with phonons or Berry phases, count in this record's times, but not in its values."]}, "run_times": {"this_property": ["r²SCAN+U finite-difference Γ-point phonons with their ground state (40 atoms, 20 k-points, spin-polarised): 57 min on 16 vCPUs (AMD EPYC).", "r²SCAN+U single point with Berry-phase polarisation, 61 runs (40 atoms, 45 k-points, spin-polarised): 3.0 to 5.0 min each on 16 vCPUs (AMD EPYC), summing to 4.0 h.", "HSE06 single point (40 atoms, 6 k-points, spin-polarised): 68 s on 16 vCPUs (AMD EPYC).", "HSE06 DFPT permittivity and Born charges with their ground state (40 atoms, 6 k-points, spin-polarised): 12 min on 32 vCPUs (AMD EPYC).", "PBEsol+U single point (40 atoms, 20 k-points, spin-polarised): 45 s on 4 vCPUs (AMD EPYC).", "PBEsol+U single point (40 atoms, 84 k-points, spin-polarised): 40 s on 16 vCPUs (AMD EPYC).", "PBEsol+U relaxation (40 atoms, 20 k-points, spin-polarised, 8 steps): 38 s on 16 vCPUs (AMD EPYC).", "PBEsol+U single point with band energies, 3 runs (40 atoms, 84 k-points, spin-polarised): from 27 s (bands at 10 k-points) to 1.7 min (bands at 81 k-points) on 16 vCPUs (AMD EPYC), summing to 3.2 min.", "PBEsol+U DFPT Γ-point phonons, permittivity and Born charges with their ground state (40 atoms, 20 k-points, 24-point k-mesh for the field's response in a reduced basis, spin-polarised): 67 min on 16 vCPUs (AMD EPYC).", "Together these used 105 vCPU-hours."]}}